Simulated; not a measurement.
{"formula": "KSbF6", "space_group": "P4_2/mcm", "property": "spin–orbit splittings at the band edges", "method": {"name": "r²SCAN with spin–orbit coupling", "program": "dft", "known_error": "In our tests on 11 semiconductors with no atom heavier than tellurium, r²SCAN's split-off energies were typically 5% under the measured ones (in Carrier and Wei, arXiv:cond-mat/0403409), while its gaps are usually too narrow, and its spin splittings have had only one test against measurement (Sakano et al., arXiv:1205.3005)."}, "notes": ["The bands, and so the gap, were made self-consistent with spin–orbit coupling, with no atom moved.", "The crystal has an inversion, which with time reversal keeps every level twofold, so no band's spins are split.", "The remaining notes are on the crystal's structure and ground state.", "The gap of a halide in r²SCAN is typically 25 to 35% too narrow, by our tests."], "values": {"r²SCAN_gap_without_the_coupling_eV": 6.24, "r²SCAN_gap_with_the_coupling_eV": 6.25, "valence_top_at": "Γ", "conduction_bottom_at": "Γ", "valence_spin_splitting_meV": 0, "valence_spin_splitting_coefficient_α_eV_Å": 0, "conduction_spin_splitting_meV": 0, "conduction_spin_splitting_coefficient_α_eV_Å": 0}, "structure": {"cell": {"a": 5.231, "c": 9.71}, "sites": [["K", "2b", 0, 0, 0.25], ["Sb", "2c", 0.5, 0.5, 0], ["F", "4i", 0.243, 0.243, 0], ["F", "8o", 0.3181, 0.3181, 0.3632]], "relaxed_in": "r²SCAN", "starting_structure": "a calculated one from the Materials Project"}, "ground_state": {"method": "r²SCAN", "program": "dft", "energy_above_hull_meV_per_atom": 0, "magnetic_order": "none"}, "notes_on_the_results": {"notes": ["Without the coupling, neither edge is a threefold level that lies clear of the other bands, so no split-off energy is given."]}, "run_times": {"this_property": ["r²SCAN+SOC single point with band energies (16 atoms, 36 k-points, with a search for the band edges over many further k-points): 12 s on 16 vCPUs (AMD EPYC)."]}}